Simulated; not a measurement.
{"formula": "RbVCl3", "space_group": "P6_3/mmc", "property": "magnetocrystalline anisotropy and orbital moments", "method": {"name": "r²SCAN with spin–orbit coupling, in the projected form, by second variation, without the spins' canting", "program": "dft", "known_error": "On insulators with first-row d³ or high-spin d⁵ ions in our tests, it missed the measured anisotropy by up to 0.35 meV per magnetic atom. On eight of those in the DFT code, second variation missed by up to 0.13 meV, which was half of that crystal's measured value, and gave the wrong sign for one with a tiny anisotropy. r²SCAN has no unique form for spins that can tilt. On 60 random magnets with small cells, in the DFT code but with older PAW data and coarser k-meshes, the spin–orbit part in its multicollinear form, which we trust less, differed from the projected form's by a median of 21%, and had the other sign for 6."}, "notes": ["These values belong to the calculated collinear order, which may well not be the real one, and another order would have others.", "Spin–orbit coupling is added to the collinear state by second variation. In r²SCAN the spin moments within atomic spheres are V ±2.39 μB. This calculation leaves out the U, so its moments and gap differ from the ground state's. Without spin–orbit coupling, and on a rough k-mesh, the gap is about 2.7 eV.", "The anisotropy is for 0 K, and includes the dipolar energy. We haven't tested the orbital moments against measurements.", "The remaining notes are on the crystal's structure and ground state.", "In our tests on five chlorides and bromides, the gap in r²SCAN with a U was up to 1.5 eV too narrow.", "r²SCAN+U+rVV10 can choose the wrong magnetic order, or give one to a crystal that really has none."], "structure": {"cell": {"a": 6.988, "c": 5.953}, "sites": [["Rb", "2c", "1/3", "2/3", 0.25], ["V", "2a", 0, 0, 0], ["Cl", "6h", 0.8361, 0.6722, 0.25]], "relaxed_in": "r²SCAN+U+rVV10 (U = 1 eV on V)", "starting_structure": "a measured one from the Crystallography Open Database"}, "values": {"anisotropy_constant_MJ_per_m3": -0.061, "anisotropy_energy_meV_per_magnetic_atom": -0.048, "easy_plane_at_right_angles_to": "c", "direction_is_clear_of_the_known_error": false, "orbital_moments_μB": {"spins along c": {"V": -0.023}, "spins along a": {"V": -0.02}}}, "ground_state": {"method": "r²SCAN+U+rVV10", "program": "dft", "energy_above_hull_meV_per_atom": 0, "magnetic_order": "antiferromagnetic"}, "notes_on_the_results": {"notes": ["In the calculated order, spins are opposed in all of the V–V pairs at 2.98 Å. The real crystal's pattern can be another.", "The spins come out lying in the plane at right angles to c. Along c they cost 0.048 meV per magnetic atom more, so K = −0.061 MJ/m³. K is less than semilocal functionals usually miss by in an insulator, so which direction is easier isn't settled. The order has less symmetry than the crystal, and this is for the domain whose spins are reversed by the shortest step along [110] and kept by that along a.", "In meV per magnetic atom, the energy along a less that along c is made of −0.007 from spin–orbit coupling in second variation and −0.041 from the dipolar fields between the atoms (without a sample's shape). Half the change in each element's spin–orbit energy is Rb +0.000, V −0.003, Cl −0.005. That splits what two elements cause together equally between them, and would add up to the first part if second order were exact.", "Orbital moments are means over a site's atoms, projected on orthogonalised (Löwdin) atomic orbitals, in second variation, and positive where parallel to the atom's spin.", "The dipolar part is summed over the spin density of the run without spin–orbit coupling. It leaves out each atom's field on itself, taking an atom to be all the points that lie nearest to it. With touching spheres as the atoms, it would be −0.043 meV per magnetic atom, in place of −0.041.", "In its projected form, r²SCAN sees the spin density only along the direction that is being tested, so a tilt of the spins away from that direction has no exchange field. Symmetry lets the spins cant when they lie along some of these directions. The projected form leaves out the energy of that canting, which can exceed the whole anisotropy, and reverse its sign. Second variation in the multicollinear form, which includes canting but can also give an ion a false anisotropy, above all one of spin ½, would make the whole energy along a less that along c −0.063 meV per magnetic atom, in place of −0.048.", "The finest k-mesh has 192 points, with a smearing of 0.05 eV. The directions are compared by their free energies at that smearing. The PAW data and the cutoff, of 429 eV, are the defaults of the DFT code."]}, "run_times": {"this_property": ["r²SCAN single point (20 atoms, 24 k-points, spin-polarised): 15 s on 4 vCPUs (Intel Xeon).", "NumPy and SciPy, dipolar sum over the spin density: 15 s on 4 vCPUs (Intel Xeon).", "r²SCAN single point with force-theorem magnetic anisotropy, continued from the converged state, 3 runs (20 atoms, 24 k-points, spin-polarised): from 58 s to 2.8 min (192-point k-mesh for the non-self-consistent bands) on 4 vCPUs (Intel Xeon), summing to 6.2 min.", "Together these used 27 vCPU-minutes."]}}